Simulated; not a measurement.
{"material": "amorphous Co₆₇B₁₂Fe₁₁Y₁₀", "nominal_atomic_percent": {"B": 12.0, "Co": 67.0, "Fe": 11.0, "Y": 10.0}, "how_its_cells_were_made": "The learned potential PET-OMat-S 1.0 cooled 4 melts of about 100 atoms (starting temperature 3100 to 3900 K) at 84 to 110 K/ps, with its pressure corrected to DFT's, to 45% of their starting temperature, and then to 300 K in a few ps. VASP, in r²SCAN at one k-point, with collinear spin from a ferromagnetic start, then relaxed each glass's atoms and volume at 0 K. So fast a quench leaves more disorder than a real glass has, and the composition may really crystallise or unmix.", "cell": "Number 3 of 4. One cell's values scatter about the glass's.", "atoms_in_the_cell": {"B": 12, "Co": 66, "Fe": 11, "Y": 10}, "structure": {"method": "A learned potential's quench, relaxed in r²SCAN by VASP.", "cubic_cell_side_angstrom": 10.621, "positions_angstrom": {"B": [[5.22, 4.16, 3.41], [1.08, 4.7, 9.74], [4.65, 6.09, 8.93], [2.52, 1.88, 8.08], [0.94, 1.36, 0.51], [3.24, 3.83, 1.08], [9.37, 5.62, 6.24], [9.28, 0.66, 7.95], [9.97, 10.07, 8.97], [8.85, 8.85, 3.09], [5.91, 0.02, 4.27], [1.56, 5.51, 7.33]], "Co": [[9.54, 6.97, 2.56], [2.06, 10.58, 7.38], [10.57, 3.17, 10.45], [9.69, 1.73, 1.59], [0.19, 2.2, 4.11], [9.92, 7.93, 9.08], [5.66, 6.35, 10.58], [0.4, 4.22, 6.06], [2.12, 6.0, 5.33], [2.65, 9.52, 2.88], [4.51, 9.89, 0.89], [10.52, 6.11, 4.58], [1.29, 9.18, 9.15], [9.51, 8.29, 4.94], [8.77, 8.13, 0.74], [2.87, 4.07, 6.65], [10.14, 10.09, 0.33], [10.55, 9.48, 7.06], [9.8, 1.51, 6.1], [2.03, 3.7, 4.37], [8.95, 1.42, 9.97], [1.36, 6.68, 2.85], [0.73, 0.49, 2.44], [0.19, 7.0, 6.77], [2.28, 2.71, 10.27], [2.4, 1.31, 3.8], [0.86, 10.45, 4.9], [10.08, 5.79, 10.6], [7.35, 9.36, 4.47], [8.18, 5.93, 4.6], [6.29, 6.73, 8.19], [1.27, 8.16, 4.81], [5.23, 4.46, 1.34], [4.59, 0.55, 2.91], [8.46, 4.1, 9.71], [1.85, 9.74, 0.66], [6.07, 10.38, 6.47], [8.49, 7.43, 7.1], [7.71, 3.09, 1.02], [5.27, 4.71, 7.21], [1.3, 3.51, 8.21], [8.44, 10.09, 6.35], [7.37, 1.22, 5.0], [3.88, 2.81, 2.7], [3.47, 7.32, 3.88], [0.62, 7.7, 0.61], [2.89, 0.49, 9.7], [8.06, 6.51, 9.47], [4.12, 3.01, 8.39], [4.28, 5.11, 5.02], [3.16, 5.1, 2.86], [1.56, 2.83, 2.02], [1.65, 5.12, 0.93], [7.75, 5.02, 7.29], [6.48, 4.25, 5.19], [6.27, 8.22, 0.9], [8.44, 2.39, 3.45], [5.23, 8.85, 3.02], [3.51, 6.29, 7.35], [9.65, 2.89, 7.97], [1.6, 1.94, 6.14], [7.34, 7.55, 2.94], [6.17, 2.37, 3.0], [2.87, 1.0, 1.45], [2.11, 8.07, 7.13], [7.23, 4.56, 2.97]], "Fe": [[3.44, 4.77, 9.79], [1.49, 6.71, 9.16], [8.81, 3.69, 5.43], [9.35, 0.13, 4.02], [5.45, 6.28, 2.9], [7.69, 5.78, 1.04], [0.24, 8.94, 2.72], [4.39, 0.72, 7.88], [0.58, 1.19, 8.85], [10.09, 5.28, 8.25], [6.17, 4.45, 9.44]], "Y": [[4.24, 8.72, 8.81], [4.54, 2.24, 5.41], [5.21, 1.94, 0.11], [7.4, 0.02, 1.83], [3.63, 9.73, 5.4], [7.05, 2.19, 7.64], [5.94, 7.3, 5.67], [10.04, 4.39, 2.46], [7.45, 9.48, 9.0], [3.38, 7.32, 1.0]]}}, "density": {"method": "The volume that VASP's r²SCAN gave after the learned potential's quench.", "known_error": "Against 31 measured amorphous metals it was 3% high on average, and its root-mean-square error in a change was 9%.", "g_per_cm3": 7.65}}